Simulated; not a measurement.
{"formula": "Rb2NaVBr6", "space_group": "Fm-3m", "property": "band gap", "method": {"name": "HSE06, without phonons or spin–orbit coupling", "program": "dft", "known_error": "In our tests on 44 magnetic insulators of 3d metals, HSE06 missed the measured gap, mostly an edge of absorption, by 0.7 eV on average, and was usually too wide."}, "notes": ["The least direct gap is taken within one spin.", "Excitations within a partly filled d shell can absorb light far below this gap.", "The remaining notes are on the crystal's structure and ground state.", "r²SCAN+U+rVV10 can choose the wrong magnetic order, or give one to a crystal that really has none."], "caution": "The crystal's structure or ground state is in some doubt; see the notes after the results.", "structure": {"cell": {"a": 10.711}, "sites": [["Rb", "8c", 0.25, 0.25, 0.25], ["Na", "4a", 0, 0, 0], ["V", "4b", 0.5, 0.5, 0.5], ["Br", "24e", 0.2629, 0, 0]], "relaxed_in": "r²SCAN+U+rVV10 (U = 1 eV on V)", "starting_structure": "a calculated one from the Alexandria database"}, "values": {"band_gap_eV": 2.58, "gap_type": "between opposite spins", "valence_top_at": "Γ", "conduction_bottom_at": "Γ", "least_direct_gap_eV": 2.61, "least_direct_gap_at": "Γ", "sizes_of_the_largest_moments_within_atomic_spheres_μB": {"V": 1.83}}, "ground_state": {"method": "r²SCAN+U+rVV10", "program": "dft", "energy_above_hull_meV_per_atom": 15, "band_gap_eV": 1.35, "magnetic_order": "ferromagnetic", "kind_of_order_is_decided_in_this_method": false}, "notes_on_the_results": {"notes": ["The valence top is in the minority spin, and the conduction bottom in the other.", "The remaining notes are on the crystal's structure and ground state.", "The magnetic order is undecided, since the lowest states are too close to rank with confidence. The spins lie 7.6 Å or more apart and hardly couple, so they would be paramagnetic at all but the lowest temperatures.", "The gap depends on the order: in r²SCAN+U+rVV10 and on the same k-points, another state, with opposed spins and no net moment, has a gap that is 0.15 eV wider."]}, "run_times": {"this_property": ["HSE06 single point with band energies (10 atoms, 3×3×3 k-mesh, bands at 3 k-points, spin-polarised): 40 s on 16 vCPUs (Intel Xeon)."]}}